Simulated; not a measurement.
{"formula": "Ba2InIrO6", "space_group": "Fm-3m", "property": "surface energy and work function", "of": {"face": "(1 1 1)", "termination": "half a plane of In, with BaO3 at 1.22 Å beneath it as cut"}, "method": {"name": "r²SCAN on a slab", "program": "dft", "known_error": "In our r²SCAN tests on four faces of Fe and Ni, work functions were 0.25 to 1.0 eV too low, and Fe's mean surface energy matched measurement; other magnets' are untested."}, "notes": ["The slab was started in the crystal's magnetic order, and no other was tried at the face.", "The surface stress is rough: in our test on one face of a metal, it went from 0.8 to 1.9 N/m with the mesh and the thickness.", "The moments are sizes, for each element's outermost atoms, however deep those lie. Each is within a sphere whose radius is about 0.4 of its atom's shortest bond, so a change in that bond at the face changes the value by that alone.", "The cut leaves half of one plane on each side, and a face that ends in a whole plane can have very different values.", "The cut breaks 20.5 Ba–O (2.91 Å) and 10.2 In–O (2.14 Å) bonds per nm², for the two new faces together.", "The slab is bare and stoichiometric. A learned potential (PET-OMat) chose its cut and starting positions, from which r²SCAN relaxed it. A reconstruction may have been missed, and no other thickness was tried.", "The values leave out spin–orbit coupling.", "The remaining notes are on the crystal's structure and ground state.", "Without a U, r²SCAN can turn an insulating oxide or halide with moments into a metal.", "The magnetic orders were compared without spin–orbit coupling, which is strong on Ir, and can change which is lowest.", "r²SCAN can give a metal moments that are too large, or that the real one lacks, and can choose the wrong order."], "caution": "The crystal's structure or ground state is in some doubt; see the notes after the results.", "values": {"surface_energy_J_per_m2": 0.97, "work_function_eV": 4.23, "tensile_surface_stress_averaged_over_directions_N_per_m": 0.7, "outer_atoms_move_out_from_slab_middle_A": {"In": 0.15}, "moment_within_spheres_of_topmost_atoms_μB": {"Ir": 1.01}, "their_moment_within_spheres_in_the_crystal_μB": {"Ir": 0.82}}, "structure": {"cell": {"a": 8.226}, "sites": [["Ba", "8c", 0.25, 0.25, 0.25], ["In", "4a", 0, 0, 0], ["Ir", "4b", 0.5, 0.5, 0.5], ["O", "24e", 0.2601, 0, 0]], "relaxed_in": "r²SCAN", "starting_structure": "a calculated one from the Alexandria database", "slab": {"atoms": 60, "thickness_A": 14.2, "surface_cell": {"a": 5.82, "b": 10.07, "gamma": 90.0}}}, "ground_state": {"method": "r²SCAN", "program": "dft", "energy_above_hull_meV_per_atom": 0, "magnetic_order": "ferromagnetic", "kind_of_order_is_decided_in_this_method": false}, "notes_on_the_results": {"notes": ["Another cut of this face gives 1.05 J/m², as the mean of its two sides.", "The remaining notes are on the crystal's structure and ground state.", "Learned potentials relaxed some other structures of this formula and put them higher, and DFT didn't calculate them, so one may still be lower.", "The magnetic order is undecided, since the lowest states are too close to rank with confidence.", "The Ir ions lie on a symmetry axis and, by a rough count from the net moment, may have their d level partly filled. Uniform strains that split it led to no clearly lower state, but no run started from a Jahn–Teller distortion that alternates from ion to ion. So r²SCAN could have missed a gap that needs such a distortion, or an order of the orbitals or charges.", "Spin–orbit coupling takes the ground state's density of states at the Fermi level from 0.41 to 0.22 per eV per atom.", "By the formula's charges, its Ir has four 5d electrons, and in an octahedron spin–orbit coupling usually leaves such an ion with no moment (J = 0). So the real crystal may well have no moments on Ir, and no order of them. In our tests K₂OsBr₆ and Ba₂YIrO₆ kept their moments even with the coupling, though both are really non-magnetic (Warzanowski et al., doi:10.1103/PhysRevB.108.125120, 2023; and Hammerath et al., arXiv:1707.06027, 2017)."]}, "run_times": {"this_property": ["The learned potential PET-OMat, first guess at the structure, which DFT may not use (10 atoms): 13 s on 4 vCPUs (Intel Xeon).", "The learned potential PET-OMat, screening and relaxations of candidate slabs, 3 runs (at most 96 atoms): from 63 s (1 face) to 6.9 min (8 faces) on 16 vCPUs (AMD EPYC), summing to 9.4 min.", "r²SCAN relaxation in a fixed cell, 4 runs (spin-polarised, cell with vacuum): from 57 s (30 atoms, 49 k-points, 5 steps) to 9.1 min (60 atoms, 28 k-points, 6 steps) on 16 vCPUs (Intel Xeon), summing to 14 min.", "r²SCAN single point, 8 runs (spin-polarised): from 65 s (10 atoms, 1,600 k-points) to 4.5 min (60 atoms, 60 k-points, cell with vacuum) on 16 vCPUs (Intel Xeon), summing to 19 min.", "Together these used 11 vCPU-hours.", "These runs were for 4 cuts of its faces together."]}}